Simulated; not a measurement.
{"formula": "Ba2Be2UO6", "space_group": "R-3m", "property": "refractive index and optical absorption", "method": {"name": "r²SCAN+U by independent particles, moved to HSE06's gap, without excitons, local fields, phonons or spin–orbit coupling", "program": "dft", "known_error": "We have no test on magnets, and in our tests on 54 other crystals with direct gaps over 1.2 eV, it missed the refractive index measured below the gap by 3% on average."}, "notes": ["In a magnet one shift for all transitions is crude, and those within an ion's own shell, which colour many such crystals, are missing. With uranium, spin–orbit coupling could lower the edge by anything from almost nothing to about 1.2 eV, and no value from this spectrum is corrected for that. If p, d or f levels of uranium form a band edge, spin–orbit coupling mixes them, which can brighten a weak or forbidden transition, though not one that parity forbids. r²SCAN+U misplaces the f levels of uranium, so the transitions from or to them are unreliable.", "Spin–orbit coupling, which is left out, splits a partly filled f shell, and may change the gap and this spectrum markedly.", "The onsets share the error of HSE06's gap. We have no test on such magnets, and in our tests on four magnetic dioxides of actinides HSE06 missed the measured gap by 0.3 eV on average.", "Coordinates of k are in the reciprocal axes of the conventional cell.", "The remaining notes are on the crystal's structure and ground state.", "The ground state's moments on uranium are the spins alone, without the orbital moments that spin–orbit coupling brings. The real moments on uranium, and their order, may be quite different, or they may vanish.", "In our tests on UO₂, CeO₂ and CeF₃, the gap in r²SCAN+U was about 1 to 3 eV too narrow (against the measured gaps in Chen and Kaltsoyannis, J. Phys. Chem. C 126, 11426, 2022; Lukens et al., Chemical Science, 2023; and Itoh et al., Journal of Luminescence, 2009).", "With spin–orbit coupling a gap in r²SCAN+U is usually too narrow, so it needn't be nearer the real one than the gap without.", "r²SCAN+U can choose the wrong magnetic order, or give one to a crystal that really has none."], "caution": "The crystal's structure or ground state is in some doubt; see the notes after the results.", "structure": {"cell": {"a": 5.652, "c": 17.553}, "sites": [["Ba", "6c", 0, 0, 0.2151], ["Be", "6c", 0, 0, 0.4181], ["U", "3a", 0, 0, 0], ["O", "18h", 0.1577, 0.8423, 0.5836]], "relaxed_in": "r²SCAN+U (U = 1 eV on uranium)", "starting_structure": "a calculated one from the Alexandria database"}, "values": {"refractive_index_at_long_wavelengths": 1.92, "electronic_permittivity": 3.69, "refractive_index_at_589_nm": 1.96, "refractive_index_at_589_nm_by_polarisation": {"across c": 1.96, "along c": 1.97}, "birefringence_at_long_wavelengths": 0.013, "birefringence_at_589_nm": 0.014, "abbe_number": null, "onset_of_direct_absorption_at_1_per_μm_eV": 2.94, "onset_above_band_gap_eV": 0.27, "onset_of_direct_absorption_at_10_per_μm_eV": 6.3, "direct_absorption_at_589_nm_per_μm": 0, "efficiency_of_an_ideal_solar_cell_0.5_μm_thick_by_direct_absorption_percent": 4.1}, "ground_state": {"method": "r²SCAN+U", "program": "dft", "energy_above_hull_meV_per_atom": 37, "magnetic_order": "ferromagnetic", "kind_of_order_is_decided_in_this_method": false}, "notes_on_the_results": {"notes": ["Every transition is moved up by 0.79 eV, which makes the least direct gap 2.71 eV, as in HSE06. The band gap in HSE06 is 2.67 eV, and without phonons nothing is absorbed between the two.", "The transition across r²SCAN+U's least direct gap, at the zone-boundary point k = (0.5, 0, 0.5), is forbidden or nearly so: its Kane energy 2|p|²/m is under 0.01 eV. No transition at that point up to 3.0 eV higher has a mean Kane energy of 1 eV.", "The polarisations' onsets lie close together: their spread, from where one reaches 1 per μm to where all do, is 0.01 eV.", "Up to 10 eV, the mean ε₂, smoothed by 0.1 eV, has peaks of 0.59 at 4.9 eV and 5.5 at 8.9 eV.", "The mean index rises by 0.0356 from 656 to 486 nm, for an Abbe number of 27.0, which doesn't count, since the crystal absorbs at or near those wavelengths.", "Sunlight (AM1.5G) offers 4.3 mA/cm² above the band gap of 2.67 eV, of which a film 500 nm thick on a mirror, with no reflection at its front, absorbs 1.9. With only the radiative loss of a perfect absorber with that gap, a film's efficiency would be 4.1%.", "The remaining notes are on the crystal's structure and ground state.", "The magnetic order is undecided, since the lowest states are too close to rank with confidence.", "The gap depends on the order: in r²SCAN+U and on the same k-points, another state, with opposed spins and no net moment, has a gap that is 0.19 eV wider."]}, "run_times": {"this_property": ["HSE06 single point with band energies, 2 runs (11 atoms, 50 k-points, bands at 2 k-points, spin-polarised): 36 to 55 s each on 16 vCPUs.", "PBEsol+U single point, 6 runs (11 atoms, 16 k-points, spin-polarised): 3 to 21 s each on 4 vCPUs (AMD EPYC), summing to 59 s.", "PBEsol+U search for the lowest filling of the orbitals (11 atoms, 16 k-points, spin-polarised, light settings): 34 s on 4 vCPUs (AMD EPYC).", "r²SCAN+U single point with independent-particle optics, 2 runs (11 atoms, 400 k-points, spin-polarised): 14 s (1 k-point for the optics, 39 empty bands) and 4.1 min (57 empty bands, k·p interpolation between the k-points) on 16 vCPUs (Intel Xeon).", "Together these used 1.7 vCPU-hours."]}}